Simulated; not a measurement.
{"fragment": "SiH2I", "formula": "SiH2I", "covered_by": "Si*, 25 in the cell, or 15.8 a nm²", "face": "PtSi(011)", "about": "Part of a network of reactions for the thermal atomic layer deposition of PtSi on itself. The slab was cut from the crystal at rev-vdW-DF2's lattice (a = 5.657, b = 3.626, c = 5.967 Å), and is 8.2 Å thick, with its lowest 50% of atoms held and Si outermost. In rev-vdW-DF2 it had the lowest surface energy of 37 endings of 9 low-index faces that aren't polar, each in its smallest cell, at chemical potentials midway between those of the film's equilibria with its two neighbouring solids. In rev-vdW-DF2's tests of this slab with Cl, CO and an adatom, a finer k-mesh than the energies' moved an energy of adsorption by up to 0.02 eV (1.4%), and more held layers by 0.11 eV (9.7%), where the percentages are of those energies' mean size.", "method": "Plane-wave PAW DFT in our DFT code. rev-vdW-DF2 made the structures and vibrations, from starts that learned potentials proposed, and r²SCAN+rVV10, optB88-vdW and RPBE are single points on those structures. optB88-vdW is close kin to rev-vdW-DF2, so their agreement shows little. RPBE has no dispersion, so it binds large fragments too weakly, to the slab and to each other. A star marks what is adsorbed. Energies are electronic, with no zero-point energy unless they say so. PET-MAD ran with D3 dispersion. The slab is Pt48Si48, with its lowest 48 atoms held, in a cell of 1.58 nm² by 27.5 Å, with a dipole correction. Its k-mesh is 2×2 shifted for structures and 2×2 shifted for energies, which are extrapolated from a Gaussian smearing of 0.2 eV. Each energy had a search for lower electronic states. rev-vdW-DF2's also tested for a magnet, and the other methods have spin only where it found one. In a bond or a structure the slab's atoms are marked (s) and the layer's (l), and z is from the slab's highest atom under the layer alone. Atoms count as bonded within 1.22 times the sum of their covalent radii plus 0.1 Å, and hollows of different stacking aren't told apart. Wavenumbers are with the slab held still, so by the reduced mass the stretch of a bond to one of its atoms is too low, by up to about half where that atom is much the lighter. The layer is held still too, so the stretch of a heavy atom's bond to one of its light atoms can be several times too low. The layer serves as the surface. Its atoms stay near their places in the lowest arrangement found in which all touch the slab, and none of the slab's moves by over about 1.8 Å. Each energy is taken against that layer alone. Whatever the equation names is added to the whole layer. Whether such a layer would form, or last at a process's temperature, isn't tested here.", "the_layer_alone_in_rev-vdW-DF2": {"copies_by_their_bonds": {"Si to 1 Pt and 1 Si": 13, "Si to 1 Si": 7, "Si to 1 Pt and 2 Si": 2, "Si to 2 Pt and 1 Si": 2, "no bond to the slab": 1}, "contacts_of_bonding_length_between_copies": {"Si–Si": 39}, "it_rebuilds_the_face": "It moves atoms of the slab by up to about 0.8 Å."}, "known_errors": ["Against 9 binding energies of H, O and small molecules on Ru, Rh and Ir, derived from measurements, the mean absolute error was 0.33 eV (29% of the mean size) in rev-vdW-DF2, 0.49 (43%) in r²SCAN+rVV10, 0.33 (29%) in optB88-vdW and 0.29 (25%) in RPBE. In rev-vdW-DF2, all of them were too strong. RPBE's error is mostly that of NH₃ and two alkanes, which it binds too weakly or not at all. In rev-vdW-DF2, 7 differences between them of over 0.2 eV (0.61 on average) were 25% off, and 100% had the right sign. So rev-vdW-DF2 missed our pass mark (0.2 eV and 25%, with differences under 50% off and 85% right in sign). Trends between faces are barely tested. No measured case had a halogen, a precursor or a large ligand, or was on Mo or a compound.", "That check is of clean faces. Among spectators only two values were checked, water's binding among O on Ru and CO's barrier to burning among O on Rh (with 0.44 of a layer, against the measured 0.5), and the mean absolute error was 0.18 eV (20% of the mean size) in rev-vdW-DF2, 0.33 (37%) in r²SCAN+rVV10, 0.18 (21%) in optB88-vdW and 0.27 (30%) in RPBE. These are too few for a pass.", "A lower arrangement may exist. A fragment that is no step's reactant has seldom had such a start.", "Of 161 random states and tops on covered faces, a search twice as long from another seed found one lower by over 0.1 eV for 29 (18%), by 1.12 eV at most, and only a higher one for 25. It found one for 1 of the 2 that had none.", "In 14 random cases with no spin in the narrower cells, VASP's r²SCAN+rVV10 gave the saddles' heights over their two ends within 0.008 eV of this program's on average (1.0% of their mean size), and 0.04 eV at worst."], "search": "The learned potential PET-MAD relaxed 40 starts, and then 16 changes to the lowest. Another learned potential relaxed the lowest again, with more starts. DFT relaxed 5 of the proposed structures.", "reaction": "SiH4(g) + HI(g) → SiH2I* + 1.5 H2(g)", "its_energy_eV": {"covered": {"rev-vdW-DF2": -1.69, "r²SCAN+rVV10": -1.69, "optB88-vdW": -1.87, "RPBE": -1.09, "range": "0.78 eV, 49% of their mean size (0.18 eV without RPBE)", "signs": "agree"}, "clean": {"rev-vdW-DF2": -1.79, "r²SCAN+rVV10": -1.99, "optB88-vdW": -1.82, "RPBE": -1.23}}, "rise_from_the_clean_face_eV": {"rev-vdW-DF2": 0.1, "r²SCAN+rVV10": 0.3, "optB88-vdW": -0.06, "RPBE": 0.14, "range": "0.36 eV, 240% of their mean size (0.36 eV without RPBE)", "signs": "differ"}, "in_rev-vdW-DF2": {"bonded": "Si to 1 Si", "bonded_on_the_clean_face": "Si to 1 Si", "bonds_to_the_slab_Å": {"Si1–Si(l)": [2.34]}, "own_bonds_Å": {"Si1–H2": 1.49, "Si1–H3": 1.49, "Si1–I4": 2.48}, "bader_charge_e": -0.01, "bader_charges_e": {"Si1": 1.76, "H2": -0.63, "H3": -0.63, "I4": -0.52}, "work_function_eV": {"the_layer_alone": 4.58, "with_it": 4.72}, "wavenumbers_cm-1": "13 17 57 60 285 340 425 599 698 886 2140 2159", "structure_Å": "Si1 0.00 0.00 4.82; H2 1.30 0.04 5.56; H3 -0.64 -1.34 4.99; I4 -1.51 1.70 5.83; Si(l) 0.20 0.60 2.57"}, "doubts": ["Some of these results are doubtful; see the notes after them."], "notes_on_the_results": {"doubts": ["SiH2I* moves distant atoms of the slab or the layer by up to 0.88 Å, so its energy may include a change of the face itself."]}, "run_times": ["a search for a fragment's layers with the learned potential PET-MAD (124 atoms): 2,722 s on 16 vCPUs (AMD EPYC).", "anneals by molecular dynamics, and relaxations with a learned potential, and not DFT (121 atoms): 119 s on one shared H100.", "relaxations with a learned potential, and not DFT, 2 runs (121 to 125 atoms): 1 to 14 s each on one shared H100.", "rev-vdW-DF2 relaxation of a slab in our DFT code, 10 runs (121 to 125 atoms): 122 to 535 s each on 16 vCPUs (AMD EPYC, Intel Xeon).", "rev-vdW-DF2 single point on a slab in our DFT code, with a search for lower electronic states, 4 runs (121 to 125 atoms): 43 to 455 s each on 16 vCPUs (AMD EPYC, Intel Xeon).", "a search for a fragment's poses with the learned potential PET-MAD (125 atoms): 207 s on 16 vCPUs (AMD EPYC).", "r²SCAN+rVV10 single point on a slab in our DFT code, with a search for lower electronic states, 2 runs (121 to 125 atoms): 196 to 398 s each on 16 vCPUs (AMD EPYC, Intel Xeon).", "optB88-vdW single point on a slab in our DFT code, with a search for lower electronic states, 2 runs (121 to 125 atoms): 41 to 54 s each on 16 vCPUs (AMD EPYC).", "RPBE single point on a slab in our DFT code, with a search for lower electronic states, 2 runs (121 to 125 atoms): 42 to 62 s each on 16 vCPUs (AMD EPYC, Intel Xeon).", "rev-vdW-DF2 force constants of an adsorbate by finite differences in our DFT code (125 atoms): 652 s on 16 vCPUs (AMD EPYC)."]}